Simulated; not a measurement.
{"step": "RuCl2(CO)3* → RuCl2(CO)2* + CO*", "covered_by": "B*, 24 in the cell, or 23.6 a nm²", "face": "Ru(0001)", "about": "Part of a network of reactions for the thermal atomic layer deposition of Ru on itself. The slab was cut from the crystal at rev-vdW-DF2's lattice (a = 2.711, c = 4.276 Å), and is 6.4 Å thick, with its lowest 50% of atoms held. In rev-vdW-DF2's tests of this slab with Cl, CO and an adatom, a finer k-mesh than the energies' moved an energy of adsorption by up to 0.01 eV (0.5%), a wider cell (where the site was the same) by 0.01 eV (0.6%), and more held layers by 0.07 eV (3.3%), where the percentages are of those energies' mean size.", "method": "Plane-wave PAW DFT in our DFT code. rev-vdW-DF2 made the structures and vibrations, from starts that learned potentials proposed, and r²SCAN+rVV10, optB88-vdW and RPBE are single points on those structures. optB88-vdW is close kin to rev-vdW-DF2, so their agreement shows little. RPBE has no dispersion, so it binds large fragments too weakly, to the slab and to each other. A star marks what is adsorbed. Energies are electronic, with no zero-point energy unless they say so. PET-MAD ran with D3 dispersion. The slab is Ru64, with its lowest 32 atoms held, in a cell of 1.02 nm² by 27.5 Å, with a dipole correction. Its k-mesh is 2×2 shifted for structures and 3×3 shifted for energies, which are extrapolated from a Gaussian smearing of 0.2 eV. Each energy had a search for lower electronic states. rev-vdW-DF2's also tested for a magnet, and the other methods have spin only where it found one. In a bond or a structure the slab's atoms are marked (s) and the layer's (l), and z is from the slab's highest atom under the layer alone. Atoms count as bonded within 1.22 times the sum of their covalent radii plus 0.1 Å, and hollows of different stacking aren't told apart. Wavenumbers are with the slab held still, so by the reduced mass the stretch of a bond to one of its atoms is too low, by up to about half where that atom is much the lighter. The layer is held still too, so the stretch of a heavy atom's bond to one of its light atoms can be several times too low. The layer serves as the surface. Its atoms stay near their places in the lowest arrangement found in which all touch the slab, and none of the slab's moves by over about 1.8 Å. Each energy is taken against that layer alone. Whatever the equation names is added to the whole layer. Whether such a layer would form, or last at a process's temperature, isn't tested here. Each reactant and product is at its lowest found, in a cell of its own with the whole layer.", "the_layer_alone_in_rev-vdW-DF2": {"copies_by_their_bonds": {"B to 3 Ru": 14, "B to 2 Ru": 7, "B to 1 Ru": 3}, "contacts_of_bonding_length_between_copies": {"B–B": 40}}, "search": "The learned potential PET-MAD began 18 scans and 40 guesses with the bonds half made, and refined the lowest. DFT tried 2 of its lowest paths, and a lower one may exist. Moves between sites are taken to be faster than the step.", "known_errors": ["Against 15 barriers of small molecules on Ru, Rh, Ir and NiAl, derived from measurements (three are those of functionals that match molecular beams, one of them RPBE), the mean absolute error was 0.41 eV (46% of the mean size) in rev-vdW-DF2, 0.50 (55%) in r²SCAN+rVV10, 0.35 (39%) in optB88-vdW and 0.16 (18%) in RPBE. On average rev-vdW-DF2 put the 7 from the gas 0.56 eV (77%) too low, the 5 splittings on the surface 0.29 eV (31%) too low and the 3 recombinations 0.28 eV (22%) too high. In rev-vdW-DF2, 29 differences between them of over 0.2 eV (0.87 on average) were 58% off, and 86% had the right sign. So rev-vdW-DF2 missed our pass mark (0.2 eV and 25%, with differences under 50% off and 85% right in sign). RPBE met it. Trends between faces are barely tested. No measured case had a halogen, a precursor or a large ligand, or was on Mo or a silicide.", "In all 26 whole reactions that were checked against tabulated enthalpies (of metal halides, carbonyls and RuO₄), all four methods put the way from the gaseous precursor to the film too far uphill, by a mean 1.6 to 1.9 eV a molecule (47% to 57% of the mean size). Their spread doesn't show this error, and how it's shared among the steps is unknown.", "That check is of clean faces. Among spectators only two values were checked, water's binding among O on Ru and CO's barrier to burning among O on Rh (with 0.44 of a layer, against the measured 0.5), and the mean absolute error was 0.18 eV (20% of the mean size) in rev-vdW-DF2, 0.33 (37%) in r²SCAN+rVV10, 0.18 (21%) in optB88-vdW and 0.27 (30%) in RPBE. These are too few for a pass.", "A lower arrangement may exist. A fragment that is no step's reactant has seldom had such a start.", "Of 161 random states and tops on covered faces, a search twice as long from another seed found one lower by over 0.1 eV for 29 (18%), by 1.12 eV at most, and only a higher one for 25. It found one for 1 of the 2 that had none.", "In 14 random cases with no spin in the narrower cells, VASP's r²SCAN+rVV10 gave the saddles' heights over their two ends within 0.008 eV of this program's on average (1.0% of their mean size), and 0.04 eV at worst."], "outcome": "The top is a saddle that was converged on DFT's forces, with a negative curvature along its mode. DFT relaxations from its two sides gave the structures before and after it. Those could stop at 0.05 eV/Å, so either may be a shelf and no true minimum.", "top_above_the_reactants_eV": {"covered": {"rev-vdW-DF2": 0.51, "r²SCAN+rVV10": 0.56, "optB88-vdW": 0.49, "RPBE": 0.89, "range": "0.40 eV, 65% of their mean size (0.07 eV without RPBE)"}, "clean": {"rev-vdW-DF2": 0.2, "r²SCAN+rVV10": 0.15, "optB88-vdW": 0.2, "RPBE": 0.19}}, "top_above_the_free_molecule_eV": {"covered": {"rev-vdW-DF2": -2.1, "r²SCAN+rVV10": -2.16, "optB88-vdW": -2.12, "RPBE": -0.3, "range": "1.86 eV, 111% of their mean size (0.06 eV without RPBE)", "signs": "agree"}, "clean": {"rev-vdW-DF2": -4.63, "r²SCAN+rVV10": -5.22, "optB88-vdW": -4.54, "RPBE": -2.5}}, "rise_of_the_top_from_the_clean_face_eV": {"rev-vdW-DF2": 2.54, "r²SCAN+rVV10": 3.06, "optB88-vdW": 2.42, "RPBE": 2.2, "range": "0.86 eV, 34% of their mean size (0.64 eV without RPBE)", "signs": "agree"}, "rates": {"about": "By transition-state theory, at kT/h over the highest in free energy of the top and the two sides, with no tunnelling, diffusion or count of equivalent paths. Where two fragments meet, a constant is per site, and is to be multiplied by both coverages. The adsorbate's atoms vibrate harmonically on a rigid slab, with imaginary modes and those under 50 cm⁻¹ raised to that, which understates the entropy of what is loosely bound. They leave out the layer's own vibrations and the entropy of its arrangements. The products apart have no energy here, so no rise to them is counted.", "°C": [200, 300, 400], "forward": {"rev-vdW-DF2_zero_point_change_to_the_top_eV": -0.03, "rev-vdW-DF2_prefactor_over_the_top_at_300_°C_per_s": "1.7e+12", "log10_rate_constant_per_s": {"rev-vdW-DF2": [7.2, 8.1, 8.7], "r²SCAN+rVV10": [6.6, 7.6, 8.3], "optB88-vdW": [7.3, 8.2, 8.8], "RPBE": [3.1, 4.7, 5.8], "range": [4.2, 3.5, 3.0], "range_without_RPBE": [0.7, 0.6, 0.5]}}, "from_the_gas": {"about": "Of an ideal gas that is trapped at every collision, and then either leaves or takes this step, on 15 sites a nm².", "collisions_per_site_and_s_at_10_Pa": [5000.0, 4600.0, 4200.0], "log10_chance_per_collision": {"rev-vdW-DF2": [0.0, 0.0, 0.0], "r²SCAN+rVV10": [0.0, 0.0, 0.0], "optB88-vdW": [0.0, 0.0, 0.0], "RPBE": [-3.8, -4.2, -4.5], "range": [3.8, 4.2, 4.5], "range_without_RPBE": [0.0, 0.0, 0.0]}}}, "in_rev-vdW-DF2": {"apart": {"RuCl2(CO)3*": "Ru to 1 B; Cl to 1 B (×2)"}, "along_the_path": {"before": {"eV_against_the_top_on_the_structures_mesh": -0.03, "parting_Ru1–C4_Å": 2.46, "bonded": "Ru to 3 B; C to 2 B; Cl to 1 B"}, "top": {"eV_against_the_top_on_the_structures_mesh": 0.0, "parting_Ru1–C4_Å": 2.7, "bonded": "Ru to 3 B; C to 2 B; Cl to 1 B"}, "after": {"eV_against_the_top_on_the_structures_mesh": -0.25, "parting_Ru1–C4_Å": 3.43, "bonded": "Ru to 3 B; C to 3 B; Cl to 1 B"}}, "at_the_top": {"bonds_to_the_slab_Å": {"Ru1–B(l)": [2.18, 2.27, 2.32], "C4–B(l)": [1.59, 1.68], "Cl8–B(l)": [1.89]}, "own_bonds_Å": {"Ru1–C2": 1.83, "C2–O3": 1.15, "C4–O5": 1.19, "Ru1–C6": 1.98, "C6–O7": 1.14, "Ru1–Cl8": 2.73, "Ru1–Cl9": 2.39}, "bader_charge_e": -1.38, "bader_charges_e": {"Ru1": 0.76, "C2": 0.98, "O3": -1.09, "C4": 0.12, "O5": -1.04, "C6": 1.03, "O7": -1.07, "Cl8": -0.59, "Cl9": -0.49}, "work_function_eV": {"the_layer_alone": 5.31, "with_it": 5.82}, "wavenumbers_cm-1": "47 50 61 70 85 93 96 117 120 132 159 187 193 297 310 323 360 407 421 443 480 509 539 563 1750 1995 2065", "structure_Å": "Ru1 0.00 0.00 3.42; C2 -1.01 -1.45 3.91; O3 -1.65 -2.35 4.23; C4 1.80 -1.96 2.95; O5 2.38 -2.34 3.91; C6 1.03 -0.01 5.11; O7 1.57 -0.09 6.11; Cl8 1.75 2.06 3.07; Cl9 -1.40 1.70 4.36; B(l) 1.48 -0.86 1.85; B(l) -1.58 0.14 1.80; B(l) -0.19 -0.55 1.32; B(l) 1.31 -2.71 1.53; B(l) 2.91 1.71 1.62"}}, "doubts": ["Some of these results are doubtful; see the notes after them."], "notes_on_the_results": {"doubts": ["RuCl2(CO)3* moves an atom of the slab or the layer by 1.17 Å, so it doesn't simply lie on the face as that was cut.", "In rev-vdW-DF2 1 of 5 starts of RuCl2(CO)3* on the clean face didn't stay as they were. The lowest of those became RuCl(CO)3* + Cl*, 0.22 eV below the given state, which may be short-lived.", "On PET-MAD 61 of 112 starts of RuCl2(CO)3* on the clean face broke up, so it may split as it lands. Its state is only the lowest that stayed whole.", "On a rigid slab the saddle has no imaginary mode, so its lowest one is left out of the rates."]}, "run_times": ["a search for a fragment's layers with the learned potential PET-MAD (88 atoms): 1,464 s on 16 vCPUs (AMD EPYC).", "anneals by molecular dynamics, and relaxations with a learned potential, and not DFT (88 atoms): 87 s on one shared H100.", "relaxations with a learned potential, and not DFT (88 atoms): 2 s on one shared H100.", "rev-vdW-DF2 relaxation of a slab in our DFT code, 5 runs (88 atoms): 61 to 111 s each on 16 vCPUs (AMD EPYC).", "rev-vdW-DF2 single point on a slab in our DFT code, with a search for lower electronic states, 4 runs (88 to 97 atoms): 228 to 428 s each on 16 vCPUs (AMD EPYC, Intel Xeon).", "a search for a fragment's poses with the learned potential PET-MAD (97 atoms): 1,757 s on 16 vCPUs (Intel Xeon).", "a search for a step's saddles with the learned potential PET-MAD (97 atoms): 2,015 s on 16 vCPUs (Intel Xeon).", "rev-vdW-DF2 search for a saddle and its ends in our DFT code, with the learned potential PET-MAD choosing the steps (97 atoms): 4,890 s on 16 vCPUs (Intel Xeon).", "r²SCAN+rVV10 single point on a slab in our DFT code, with a search for lower electronic states, 2 runs (88 to 97 atoms): 417 to 501 s each on 16 vCPUs (Intel Xeon).", "optB88-vdW single point on a slab in our DFT code, with a search for lower electronic states, 2 runs (88 to 97 atoms): 67 to 151 s each on 16 vCPUs (AMD EPYC, Intel Xeon).", "RPBE single point on a slab in our DFT code, with a search for lower electronic states, 2 runs (88 to 97 atoms): 47 to 54 s each on 16 vCPUs (AMD EPYC).", "rev-vdW-DF2 force constants of an adsorbate by finite differences in our DFT code, 2 runs (97 atoms): 460 to 1,872 s each on 16 vCPUs (AMD EPYC, Intel Xeon)."]}